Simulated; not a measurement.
{"formula": "K2Zr(PO4)2", "space_group": "P-3", "property": "refractive index and optical absorption", "method": {"name": "r²SCAN by independent particles, moved to HSE06's gap, without excitons, local fields, phonons or spin–orbit coupling", "program": "dft", "known_error": "In our tests on 54 crystals with direct gaps over 1.2 eV, it missed the refractive index measured below the gap by 3% on average, while Abbe numbers were about a quarter too high, and absorption near the edge was often only half the measured."}, "notes": ["The onsets share the error of HSE06's gap. In our tests on 19 crystals other than halides to which it gave over 6 eV, HSE06 missed the measured gap, mostly an edge of absorption, by 0.65 eV on average, and was usually too narrow.", "Coordinates of k are in the reciprocal axes of the conventional cell.", "The remaining notes are on the crystal's structure and ground state.", "The gap in r²SCAN is typically 20 to 30% too narrow, by our tests."], "structure": {"cell": {"a": 5.177, "c": 9.034}, "sites": [["K", "2d", "1/3", "2/3", 0.3491], ["Zr", "1a", 0, 0, 0], ["P", "2d", "1/3", "2/3", 0.8058], ["O", "2d", "1/3", "2/3", 0.6386], ["O", "6g", 0.0873, 0.3614, 0.8652]], "relaxed_in": "r²SCAN", "starting_structure": "a calculated one from the Materials Project"}, "values": {"refractive_index_at_long_wavelengths": 1.59, "electronic_permittivity": 2.52, "refractive_index_at_589_nm": 1.6, "birefringence_at_long_wavelengths": 0.001, "birefringence_at_589_nm": 0.001, "abbe_number": 54, "onset_of_direct_absorption_at_1_per_μm_eV": 6.62, "onset_above_band_gap_eV": 0.04, "onset_of_direct_absorption_at_10_per_μm_eV": 6.65, "direct_absorption_at_589_nm_per_μm": 0, "efficiency_of_an_ideal_solar_cell_0.5_μm_thick_by_direct_absorption_percent": 0.0}, "ground_state": {"method": "r²SCAN", "program": "dft", "energy_above_hull_meV_per_atom": 0, "magnetic_order": "none"}, "notes_on_the_results": {"notes": ["Every transition is moved up by 1.23 eV, which makes the least direct gap 6.62 eV, as in HSE06. The band gap in HSE06 is 6.58 eV, and without phonons nothing is absorbed between the two.", "The transition across r²SCAN's least direct gap, at a point near k = (0.03, 0.41, 0.31), is weak: its Kane energy 2|p|²/m is 0.22 eV, as a mean over polarisations (0.23 across c and 0.18 along c). The first transition at that point whose mean Kane energy is 1 eV or more lies 0.50 eV higher. But absorption is strong just above that gap, so the transition across the least direct gap doesn't describe the edge.", "Up to 14 eV, the mean ε₂, smoothed by 0.1 eV, has peaks of 2.7 at 7.1 eV, 1.7 at 8.8 eV and 3.4 at 11.4 eV."]}, "run_times": {"this_property": ["HSE06 single point with band energies (13 atoms, 32 k-points, bands at 1 k-point): 14 s on 16 vCPUs (Intel Xeon).", "r²SCAN single point with independent-particle optics (13 atoms, 75 k-points, 93 bands, k·p interpolation between the k-points): 38 s on 4 vCPUs (Intel Xeon).", "r²SCAN single point with independent-particle optics (13 atoms, 75 k-points, 1 k-point for the optics, 32 empty bands): 17 s on 4 vCPUs (Intel Xeon).", "Together these used 7.4 vCPU-minutes."]}}